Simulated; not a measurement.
{"formula": "Ti2CrNi", "space_group": "P4/mmm", "property": "Bader charges", "method": {"name": "r²SCAN, with Bader's analysis of the density", "program": "our DFT code", "known_error": "In our tests on over 100 crystals, our DFT code's and VASP's mean charges of an element differed by 0.01 e in the median, and by about 0.3 e at most, in perchlorates, where our DFT code's match a calculation with all the electrons."}, "notes": ["A Bader charge is not an oxidation state: in a salt it's usually smaller, and in an alloy it also counts how the atoms share the space.", "Our own script averages the atoms' charges, and gives any maximum of the density on a bond between two like atoms of a non-metal or metalloid to those atoms.", "Electrons between the atoms, as in an electride, count as an atom's unless the density has a maximum there.", "The remaining notes are on the crystal's structure and ground state.", "r²SCAN puts the magnetic metals Cr, Fe and Co too low in energy beside many of their compounds, so one that has been made can seem unstable, most of all where that element is among its competing phases.", "r²SCAN can give a metal moments that are too large, or that the real one lacks, and can choose the wrong order."], "structure": {"cell": {"a": 3.024, "c": 6}, "sites": [["Ti", "2g", 0, 0, 0.2491], ["Cr", "1c", 0.5, 0.5, 0], ["Ni", "1d", 0.5, 0.5, 0.5]], "relaxed_in": "r²SCAN", "starting_structure": "a calculated one from the Alexandria database"}, "values": {"mean_charges_e": {"Ti": 1.13, "Cr": -0.9, "Ni": -1.35}, "mean_basin_volumes_Å3": {"Ti": 10.6, "Cr": 16.5, "Ni": 17.2}}, "ground_state": {"method": "r²SCAN", "program": "our DFT code", "energy_above_hull_meV_per_atom": 36, "magnetic_order": "ferromagnetic"}, "run_times": {"this_property": ["Our DFT code, r²SCAN single point with Bader charges (4 atoms, 3,872 k-points, spin-polarised): 92 s on 4 vCPUs (AMD EPYC)."]}}